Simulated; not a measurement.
{"formula": "BiSe2", "space_group": "C2/m", "property": "point defect", "of": {"defect": "F on Se's site", "site": ["Se", "4i", 0.351, 0, 0.3911]}, "method": {"name": "r²SCAN+rVV10 supercell at one k-point, searched from several starting structures in PBEsol, corrected for its size, and set against HSE06's band edges", "program": "VASP 6.6.1, with our DFT code for the band edges and the permittivity, and pydefect 0.10.1 for the correction"}, "notes": ["Charges from +1 to −1 were calculated, in a supercell of 48 atoms whose images lie 11.5 Å apart. There, at one mean-value k-point, away from Γ, VASP relaxed twelve defect structures with PBEsol, and then, with r²SCAN+rVV10, the best at each charge that the defect held. A relaxation stops, often at its first step in the second functional, once it is predicted to gain under 4 meV more in the first or 8 meV in the second, and that gain is counted. One that runs out of steps may have up to 50 meV left. The size correction (after Kumagai and Oba) uses a static permittivity of 13 to 93 by axis. Of two sites it is on the one that is lowest at a charge of +1, by 0.65 eV in PBEsol. Its other charges were started only there, and on another site its levels may differ.", "F₂ is taken as no richer than at 1000 K and 1 bar, and all else is at 0 K.", "Only the nearest neighbours are listed, so longer bonds may be left out.", "The remaining notes are on the crystal's structure and ground state.", "The ground state's two gaps alone don't show whether spin–orbit coupling has inverted the bands.", "Without spin–orbit coupling, the gap in r²SCAN+rVV10 of a compound of Pb, Bi or Po can be far wider than the real one, as it is in PbTe and Bi₂Te₃.", "With spin–orbit coupling a gap in r²SCAN+rVV10 is usually too narrow, unless the bands are inverted, so it needn't be nearer the real one than the gap without."], "caution": "Some of these results are doubtful; see the notes after them.", "structure": {"cell": {"a": 11.213, "b": 4.103, "c": 8.035, "beta": 107.4}, "sites": [["Bi", "4i", 0.1013, 0, 0.3275], ["Se", "4i", 0.351, 0, 0.3911], ["Se", "4i", 0.3903, 0, 0.9299]], "relaxed_in": "r²SCAN+rVV10", "starting_structure": "a calculated one from the Alexandria database"}, "values": {"host_band_gap_eV": 1.03, "stable_charges": [1, 0], "transition_levels": [{"charges": "+1/0", "above_valence_band_eV": 1.03, "below_conduction_band_eV": 0.0, "kind": "shallow donor"}], "formation_energy_with_fermi_level_at_valence_band_top_eV": {"+1": 0.26, "0": 1.28, "-1": 2.51}, "formation_energy_with_fermi_level_in_mid_gap_eV": 0.77, "growth_for_these_energies": {"favours_the_defect": "most", "chemical_potentials_from_elements_at_0_K_eV": {"F": -3.2, "Se": 0.0}, "in_equilibrium_with": ["the phases into which the crystal would decompose, in its place", "elemental Se", "solid Bi₂Se₃ from the Materials Project", "solid BiF₃ from the Materials Project"]}}, "ground_state": {"method": "r²SCAN+rVV10", "program": "our DFT code", "energy_above_hull_meV_per_atom": 37, "magnetic_order": "none"}, "notes_on_the_results": {"notes": ["Aligned by the mean electrostatic potential, HSE06's valence-band top lies 0.18 eV below r²SCAN+rVV10's, and its conduction-band bottom 0.08 eV above r²SCAN+rVV10's, whose gap is 0.77 eV with the supercell's settings. These values leave out spin–orbit coupling, which narrows the ground state's gap by 0.50 eV. Unless it is said below, a deep level stays put while those edges move, so its depth changes by that edge's shift.", "The level (+1/0) is shallow: no deeper state of its electron was found by a search that began in PBEsol, and a hydrogen-like model with a calculated band mass of 0.19 free-electron masses binds it by under 0.01 eV. No negative state was found to be stable in the gap (though the crossing (+1/−1) lies only 0.10 eV inside the conduction band).", "At a charge of +1, it has 3 Bi at 2.20 to 2.86 Å, where Se had 3 Bi at 2.69 to 2.98 Å and 1 Se at 3.28 Å (of which 1 Se is now 3.64 Å away), and lies 0.7 Å off the site.", "At a charge of −1 it or the atoms near it can rearrange, but the best such structure that was found misses being stable by 0.20 eV where it comes nearest: it has 2 Bi at 2.32 to 2.67 Å and 1 Se at 3.13 Å, where Se had 3 Bi at 2.69 to 2.98 Å and 1 Se at 3.28 Å (of which 2 Bi are now 2.92 to 3.46 Å away), and lies 1.2 Å off the site.", "These energies put the crystal 37 meV per atom above its competing phases of other formulas, so it is taken as level with them, which narrows the chemical potentials' range or fixes them.", "The remaining notes are on the crystal's structure and ground state.", "The crystal's relaxation moved far from the starting structure.", "The crystal's relaxation began in space group P-1 with 6 atoms in the primitive cell, and ended within 0.03 Å of the higher symmetry of space group C2/m.", "Another structure of this formula, one from the Materials Project in space group C2/m too but with its atoms arranged differently, lies 22 meV per atom below the crystal."], "on_the_method": {"known_error": "Twenty donors' levels were 0.15 eV from measured ones on average, but the seven deeper than 0.1 eV were 0.4 off and the worst 1.4; formation energies were 0.5 eV off for Schottky and Frenkel pairs, nearly all in halides, and a like calculation of neutral oxygen vacancies was 0.8 eV off."}}, "run_times": {"this_property": ["Our DFT code, r²SCAN single point, 2 runs (6 atoms): 9 s (64 k-points) and 16 s (216 k-points) on 4 vCPUs (AMD EPYC).", "Our DFT code, r²SCAN single point with band energies (6 atoms, 160 k-points, bands at 371 k-points): 13 s on 16 vCPUs (AMD EPYC).", "Our DFT code, r²SCAN single point with band energies, 4 runs (6 atoms, 160 k-points): from 15 s (bands at 45 k-points) to 19 s (bands at 15 k-points) on 4 vCPUs (AMD EPYC), summing to 71 s.", "Our DFT code, HSE06 single point with band energies (6 atoms, 105 k-points, bands at 8 k-points): 3.0 min on 16 vCPUs (AMD EPYC).", "Our DFT code, r²SCAN single point with band energies (6 atoms, 120 k-points, bands at 4 k-points): 11 s on 4 vCPUs (AMD EPYC).", "Our DFT code, r²SCAN DFPT Γ-point phonons, permittivity and Born charges with their ground state (6 atoms, 160 k-points, 972-point k-mesh for the density and further k-points of its own for the field's response): 88 s on 16 vCPUs (AMD EPYC).", "pydefect, finite-size charge corrections, 14 runs: 2 to 4 s each on 4 vCPUs, summing to 37 s.", "Its runs, timed or not, include those on the perfect crystal, and any on an element, but not those behind its hull of competing phases."]}}